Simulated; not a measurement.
{"formula": "Sn3S4", "space_group": "R-3m", "property": "Seebeck coefficient against doping and temperature", "of": {"carriers": "electrons"}, "method": {"name": "Boltzmann equation at a constant relaxation time, on HSE06's bands with spin–orbit coupling, as our own script fitted them to its levels and r²SCAN's", "program": "The DFT code and BoltzTraP2 26.3.1", "known_error": "In our tests on five undoped semimetals at 300 K, it had the wrong sign in two, and missed the measured coefficients by 8 to 79 μV/K, while it gave another, Fe₂VAl, a false gap of about 1 eV. In later tests with the DFT code on ScAs and WSi₂, whose bands overlap by over 1 eV, it had the right signs, and missed their small coefficients by up to 7 μV/K. Our only test on a doped crystal whose bands overlap by over 0.1 eV in r²SCAN was Cu₃SbSe₄, which is really a semiconductor, and there it missed measured coefficients by up to 370 μV/K."}, "notes": ["Each mass is that of one parabolic band with as many electrons and the same conductivity or Seebeck coefficient. Those are of the electrons alone, and count the undoped crystal's own among them.", "The values without an axis are for grains of all orientations side by side.", "While one sign of carrier conducts, the coefficient depends on how the relaxation time changes with energy, and not on its length. The second set of values has scattering in proportion to the density of states, which in doped crystals missed measurements by more, nearly always falling short, and sometimes had the wrong sign. Among undoped semimetals it had the measured sign in CoSi, NbP, NbAs, TaAs and ScAs, but on r²SCAN's bands not in Fe₂VAl.", "Doping only moves the Fermi level in the static crystal's bands, which is crude at 10²¹ per cm³. Phonon drag and polarons are left out, and whether the crystal can be so doped or so heated isn't calculated."], "caution": "Some of these results are doubtful; see the notes after them.", "values": {"net_doping_per_cm3": [1e+18, 1e+19, 1e+20, 1e+21], "seebeck_coefficient_microvolt_per_K": {"300 K": [10, 10, 8, -9], "600 K": [8, 7, 6, -9], "900 K": [7, 7, 6, -5]}, "seebeck_coefficient_with_scattering_by_density_of_states_microvolt_per_K": {"300 K": [-11, -11, -11, 8], "600 K": [0, 0, 0, 11], "900 K": [10, 10, 10, 16]}, "seebeck_coefficient_by_axis_microvolt_per_K": {"a": {"300 K": [10, 10, 7, -11], "600 K": [7, 7, 5, -11], "900 K": [6, 6, 5, -6]}, "c": {"300 K": [10, 10, 10, 6], "600 K": [11, 11, 11, 3], "900 K": [12, 12, 11, 1]}}, "conductivity_over_relaxation_time_1e18_per_ohm_m_s": {"300 K": [110, 110, 110, 120], "600 K": [120, 120, 120, 120], "900 K": [120, 120, 120, 120]}, "conductivity_over_relaxation_time_by_axis_1e18_per_ohm_m_s": {"a": {"300 K": [140, 140, 140, 150], "600 K": [150, 150, 150, 150], "900 K": [160, 160, 160, 160]}, "c": {"300 K": [50, 50, 49, 42], "600 K": [49, 49, 49, 45], "900 K": [50, 50, 49, 48]}}, "undoped_seebeck_coefficient_microvolt_per_K": {"300 K": 10, "600 K": 8, "900 K": 7}, "undoped_seebeck_coefficient_with_scattering_by_density_of_states_microvolt_per_K": {"300 K": -11, "600 K": 0, "900 K": 10}, "undoped_seebeck_coefficient_by_axis_microvolt_per_K": {"a": {"300 K": 10, "600 K": 7, "900 K": 6}, "c": {"300 K": 10, "600 K": 11, "900 K": 12}}, "undoped_conductivity_over_relaxation_time_1e18_per_ohm_m_s": {"300 K": 110, "600 K": 120, "900 K": 120}, "undoped_conductivity_over_relaxation_time_by_axis_1e18_per_ohm_m_s": {"a": {"300 K": 140, "600 K": 150, "900 K": 160}, "c": {"300 K": 50, "600 K": 49, "900 K": 50}}, "undoped_carriers_of_each_sign_per_cm3": {"300 K": 8.3e+20, "600 K": 9.3e+20, "900 K": 1.1e+21}, "fermi_level_above_the_conduction_band_bottom_eV": {"300 K": [0.49, 0.49, 0.5, 0.59], "600 K": [0.49, 0.49, 0.5, 0.59], "900 K": [0.49, 0.49, 0.5, 0.58]}, "conductivity_mass_in_electron_masses": {"300 K": [0.5, 0.5, 0.5, 0.52], "600 K": [0.5, 0.51, 0.51, 0.56], "900 K": [0.54, 0.54, 0.55, 0.62]}, "seebeck_mass_in_electron_masses": {"300 K": [0.97, 0.98, 1.0, 1.2], "600 K": [0.9, 0.91, 0.94, 1.1], "900 K": [0.87, 0.87, 0.89, 1.0]}, "highest_power_factor_over_relaxation_time_1e10_W_per_m_K2_s": {"300 K": 0.92, "600 K": 0.95, "900 K": 0.26}, "doping_at_that_power_factor_per_cm3": {"300 K": 1e+21, "600 K": 1e+21, "900 K": 1e+21}, "seebeck_coefficient_at_that_power_factor_microvolt_per_K": {"300 K": -9, "600 K": -9, "900 K": -5}, "overlap_of_these_bands_eV": 0.93}, "structure": {"cell": {"a": 3.913, "c": 37.184}, "sites": [["Sn", "3a", 0, 0, 0], ["Sn", "6c", 0, 0, 0.2407], ["S", "6c", 0, 0, 0.1283], ["S", "6c", 0, 0, 0.3748]], "relaxed_in": "r²SCAN+rVV10", "starting_structure": "a calculated one from the Alexandria database"}, "ground_state": {"method": "r²SCAN+rVV10", "program": "dft", "energy_above_hull_meV_per_atom": 97, "magnetic_order": "none"}, "notes_on_the_results": {"notes": ["The bands are r²SCAN's, corrected by a fit to HSE06's own levels at 56 k-points. Near the edges the fit misses a point that is left out of it by about 12 meV, on average.", "The bands have an overlap of 0.93 eV, against an overlap of 0.84 eV in r²SCAN with spin–orbit coupling. A narrow gap or an overlap can change much with the method, and these results with it.", "Within 0.3 eV of their bottom, the conduction bands have minima at a point near k = (0.35, 0.3, 0.5) (6 valleys). Here k is in the reciprocal axes of the conventional cell. Valleys with a barrier of under 15 meV between them count as one.", "BoltzTraP2 interpolated the bands from 727 k-points that symmetry leaves distinct, and misses further points in and around the overlap by about 4 meV.", "If the real crystal has a gap, even HSE06 may leave it too narrow or closed, since the structure was relaxed without one, which can move the bonds that set it.", "The undoped crystal's own electrons and holes change the coefficient by 10 μV/K or more up to 10²¹ per cm³ at 300 K, up to 10²¹ at 600 K and up to 10²¹ at 900 K, and the second set's often at heavier doping and lower temperature too. Those values, of which some even have their sign reversed, hang on the overlap, and on giving electrons and holes the same relaxation time.", "The undoped values hang on the overlap, and the coefficient above all on the assumption that electrons and holes have the same relaxation time. At 300 K the two sets disagree even in its sign, so the bands alone don't settle it.", "The highest power factor is sought among the dopings of 10¹⁷ to 10²¹ per cm³ that give the coefficient the carriers' own sign, and leave the Fermi level within 0.5 eV of the overlap. At 300, 600 and 900 K it is still rising at one of those limits. At 300, 600 and 900 K its coefficient is under 100 μV/K in size, so the carriers' own conduction of heat would leave a poor thermoelectric."]}, "run_times": {"this_property": ["r²SCAN single point, 2 runs (7 atoms): 5 s (100 k-points) and 9 s (675 k-points) on 4 vCPUs (AMD EPYC).", "r²SCAN single point with band energies (7 atoms, 338 k-points, bands at 160 k-points): 6 s on 16 vCPUs (AMD EPYC).", "r²SCAN+SOC single point with band energies, 10 runs (7 atoms, 432 k-points): from 10 s (bands at 8 k-points) to 31 s (bands at 133 k-points) on 16 vCPUs (Intel Xeon), summing to 3.2 min.", "Gaussian-process model of a hybrid's correction to the bands, 4 runs: 2 s each on 4 vCPUs (Intel Xeon), summing to 8 s.", "HSE06+SOC single point with band energies, 3 runs (7 atoms, 49 k-points, light settings): from 2.5 min (bands at 18 k-points) to 2.5 min (bands at 15 k-points) on 16 vCPUs (Intel Xeon), summing to 7.4 min.", "BoltzTraP2, band interpolation and Boltzmann transport (7 atoms, 4 bands, 727 irreducible k-points): 17 s on 4 vCPUs (Intel Xeon).", "BoltzTraP2, band interpolation and search for valleys (7 atoms, 4 bands, 727 irreducible k-points): 16 s on 4 vCPUs (Intel Xeon).", "Together these used 2.9 vCPU-hours."]}}